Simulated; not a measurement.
{"formula": "Gd2Be2GeO7", "space_group": "P-42_1m", "property": "lattice thermal conductivity", "of": {"temperature_K": 300}, "method": {"name": "the phonons' Boltzmann equation with three-phonon, four-phonon and isotope scattering but none by spins, and wave-like tunnelling between branches, on forces from r²SCAN", "program": "The DFT code, phono3py 4.13 and FourPhonon 1.3, with our own scripts for the force constants", "known_error": "In our test of r²SCAN near 300 K on 44 crystals that are bonded in three dimensions, it lay typically 13% above single crystals' measured values and 50% above polycrystals', and one in ten was off by a factor of 2. None of those was a metal or a magnet, or held hydrogen."}, "notes": ["The conductivity is a mean over directions, for the perfect lattice as it is at 0 K, whether or not that survives to this temperature.", "The force constants were fitted to the forces in 58 randomly displaced supercells, with Born charges found by perturbation theory with PBEsol, on the crystal as relaxed in that.", "The strongest bonds set the cubic forces' share, which says little of a loosely held atom.", "The carriers' medians are weighted by the heat that each mode carries, and that of the free path needn't be the product of the other two. These medians follow whichever modes still carry the heat, so more scattering can raise them.", "Branches are counted from the lowest at each wavevector.", "The phonons' mesh has 225 wavevectors, and a listed mode's share of the heat is that of all its equivalent wavevectors together. The modes nearest Γ also stand for the longer waves that the mesh misses, so their shares, and those of the lowest frequencies, depend on the mesh.", "Tunnelling between branches is in the conductivity, and is left out of the shares of the heat and of the medians.", "The heat capacity and the diffusivity too are the vibrations' alone.", "Wavevectors q are in the reciprocal axes of the conventional cell.", "The remaining notes are on the crystal's structure and ground state.", "The gap in r²SCAN is typically 20 to 30% too narrow, by our tests.", "r²SCAN can choose the wrong magnetic order, or give one to a crystal that really has none."], "caution": "The crystal's structure or ground state is in some doubt; see the notes after the results.", "structure": {"cell": {"a": 7.464, "c": 4.826}, "sites": [["Gd", "4e", 0.1588, 0.6588, 0.4957], ["Be", "4e", 0.3653, 0.8653, 0.0451], ["Ge", "2a", 0, 0, 0], ["O", "2c", 0, 0.5, 0.8203], ["O", "4e", 0.3577, 0.8577, 0.7181], ["O", "8f", 0.08, 0.1719, 0.7889]], "relaxed_in": "r²SCAN", "starting_structure": "a measured one from the Crystallography Open Database"}, "values": {"conductivity_W_per_m_K": 6.0, "conductivity_by_axis_W_per_m_K": {"a": 5.6, "b": 5.6, "c": 7.0}, "isotopically_pure_conductivity_W_per_m_K": 6.1, "conductivity_in_100_nm_grains_W_per_m_K": 3.3, "conductivity_by_axis_within_one_100_nm_grain_W_per_m_K": {"a": 3.4, "b": 3.4, "c": 3.2}, "frequency_below_which_heat_is_carried_in_100_nm_grains_cm-1": {"50%": 70, "90%": 279}, "percent_of_heat_by_the_lowest_three_branches_in_100_nm_grains": 69, "lattice_thermal_diffusivity_mm2_per_s": 2.4, "isochoric_heat_capacity_MJ_per_m3_K": 2.56, "heat_carriers": {"median_free_path_nm": 100, "median_speed_km_per_s": 3.3, "median_lifetime_ps": 23, "percent_of_heat_capacity_that_carries_half_the_heat": 0.34}, "frequency_below_which_heat_is_carried_cm-1": {"50%": 50, "90%": 135}, "percent_of_heat_by_frequency_cm-1": {"0 to 50": 49, "50 to 100": 36, "100 to 150": 5, "150 to 200": 2, "200 to 250": 2, "250 to 300": 1, "over 300": 5}, "percent_of_heat_by_branch": {"1": 21, "2": 34, "3": 28, "4": 2, "5": 0, "6": 1, "7 to 72": 14}, "modes_that_carry_the_most_heat": [{"branch": 3, "at": "q = (0, 0, 1/9)", "equivalent_wavevectors": 2, "frequency_cm-1": 50, "speed_km_per_s": 6.3, "lifetime_ps": 94, "percent_of_heat": 14.3}, {"branch": 2, "at": "q = (1/5, 0, 1/9)", "equivalent_wavevectors": 8, "frequency_cm-1": 43, "speed_km_per_s": 3.5, "lifetime_ps": 48, "percent_of_heat": 8.8}, {"branch": 2, "at": "q = (1/5, 0, 0)", "equivalent_wavevectors": 4, "frequency_cm-1": 34, "speed_km_per_s": 3.7, "lifetime_ps": 58, "percent_of_heat": 7.7}, {"branch": 3, "at": "q = (1/5, 0, 0)", "equivalent_wavevectors": 4, "frequency_cm-1": 58, "speed_km_per_s": 5.8, "lifetime_ps": 21, "percent_of_heat": 6.7}, {"branch": 1, "at": "q = (1/5, 0, 1/9)", "equivalent_wavevectors": 8, "frequency_cm-1": 43, "speed_km_per_s": 3.4, "lifetime_ps": 35, "percent_of_heat": 6.1}, {"branch": 2, "at": "q = (1/5, 1/5, 1/9)", "equivalent_wavevectors": 8, "frequency_cm-1": 53, "speed_km_per_s": 3.3, "lifetime_ps": 32, "percent_of_heat": 4.8}, {"branch": 1, "at": "q = (1/5, 0, 0)", "equivalent_wavevectors": 4, "frequency_cm-1": 30, "speed_km_per_s": 3.3, "lifetime_ps": 31, "percent_of_heat": 3.2}, {"branch": 3, "at": "q = (1/5, 0, 1/9)", "equivalent_wavevectors": 8, "frequency_cm-1": 71, "speed_km_per_s": 4.8, "lifetime_ps": 8.0, "percent_of_heat": 2.7}], "heat_capacity_weighted_anharmonic_linewidth_percent_of_frequency": 1.9, "cubic_forces_at_classical_thermal_displacements_percent_of_harmonic": 15, "four_phonon_percent_of_heat_carrying_phonons_scattering": 6, "tunnelling_percent_of_conductivity": 7}, "ground_state": {"method": "r²SCAN", "program": "dft", "energy_above_hull_meV_per_atom": 0, "magnetic_order": "antiferromagnetic", "kind_of_order_is_decided_in_this_method": false}, "notes_on_the_results": {"notes": ["The forces are those of the antiferromagnetic state that was calculated, at 0 K. Its spins then have less symmetry than the crystal, so the fit averages the force constants over their domains, and misses the harmonic forces by 0.2%. Heat that the spins carry is left out, and so is their scattering of phonons. That scattering would lower the lattice's part, above all where the spins are disordered. In our test at 300 K, MnF₂, MnO and MnTe, and NiO and Fe₂O₃ with a U, came out at 0.7 to 1.4 times their measured conductivities, but Cr₂O₃ at 3.4 times.", "The conductivity would be 6% higher without four-phonon scattering, and unchanged in the relaxation-time approximation.", "Our own correction for the longest sound waves, which phono3py's mesh samples poorly, gives 22% of the conductivity.", "The grains' walls are taken to scatter every phonon. The conductivity in grains includes 0.45 W/(m K) of tunnelling, which was calculated again with the walls' scattering added to the modes' widths. The values by axis within one grain include tunnelling.", "Tunnelling isn't calculated again for the mean values without four-phonon scattering and with one isotope of each element, but is held at 0.44 W/(m K).", "By the fitted force constants, the lowest optical mode at Γ is 91 cm⁻¹, moving the atoms mostly along c, with 84% of its kinetic energy on Gd and 11% on O; and the lowest mode of the waves that double the cell, at X, is 68 cm⁻¹, moving the atoms mostly along c, with 71% of its kinetic energy on Gd, 17% on O and 10% on Ge. A mode can be low because its atoms are heavy, so these shares needn't show which atom is held most loosely.", "A separate calculation of its harmonic spectrum, by frozen waves, found no imaginary mode at its own wavevectors.", "The remaining notes are on the crystal's structure and ground state.", "The magnetic order is undecided, since the lowest states are too close to rank with confidence."]}, "run_times": {"this_property": ["Drawing of randomly displaced supercells: 2 s on 4 vCPUs (AMD EPYC).", "r²SCAN single point, 62 runs (spin-polarised): from 17 s (72 atoms, 4 k-points) to 74 s (120 atoms, 2×2×2 k-mesh) on 16 vCPUs (AMD EPYC), summing to 41 min.", "PBEsol single point (24 atoms, 45 k-points, spin-polarised): 26 s on 4 vCPUs (AMD EPYC).", "PBEsol single point (24 atoms, 144 k-points, spin-polarised): 30 s on 16 vCPUs (AMD EPYC).", "PBEsol relaxation (24 atoms, 45 k-points, spin-polarised, 6 steps): 18 s on 16 vCPUs (AMD EPYC).", "PBEsol single point with band energies, 2 runs (24 atoms, 144 k-points, spin-polarised): 32 s (bands at 5 k-points) and 41 s (bands at 68 k-points) on 16 vCPUs (AMD EPYC).", "PBEsol DFPT permittivity and Born charges with their ground state (24 atoms, 45 k-points, further k-points of its own for the field's response, spin-polarised): 71 s on 16 vCPUs (AMD EPYC).", "phono3py and FourPhonon, phonon Boltzmann transport with three-phonon scattering and randomly sampled four-phonon processes, after a fit of force constants to given forces (24 atoms, 225 three-phonon q-points): 3.2 min on 16 vCPUs (AMD EPYC).", "Together these used 13 vCPU-hours."]}}